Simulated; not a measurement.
{"formula": "MnN2F4", "space_group": "C2/m", "property": "infrared spectrum", "method": {"name": "r²SCAN+U+rVV10 (U = 1.7 eV on Mn), from the harmonic vibrations at Γ and the Born charges, with those charges from Berry phases, and with the electronic permittivity in HSE06", "program": "dft", "known_error": "In our tests of r²SCAN on 200 measured infrared and Raman lines of 41 crystals, half of the frequencies were within 1.6% and nine in ten within 7%, soft ones worst, but no intensity was compared with a measurement; none of those tests was on a magnet."}, "notes": ["In our tests HSE06's electronic permittivity was 5% below the measured one in MnO, and 7 to 25% below PBEsol+U's in four oxides.", "By symmetry, the optical modes are 6Ag + 3Bg, seen in Raman spectra alone; and 3Au + 6Bu, seen in infrared spectra alone.", "Only a few kinds of bond are examined in naming a mode's motion, so it may also stretch others.", "The magnetic order has less symmetry than the atoms, and the modes are averaged over its domains, so any splitting that it causes is left out.", "The lines are at their harmonic, transverse frequencies. Stability away from Γ wasn't calculated. Intensities are areas, averaged over directions and for a mole of the formula as it's written. A relative one has the largest as 100, and is null where symmetry forbids the line. Brackets give the direction of the field that is absorbed. Only the main shares of the kinetic energy are given.", "The remaining notes are on the crystal's structure and ground state.", "In our tests on five chlorides and bromides, the gap in r²SCAN with a U was up to 1.5 eV too narrow. We have tested no fluoride, whose gap may be several eV too narrow.", "r²SCAN+U+rVV10 can choose the wrong magnetic order, or give one to a crystal that really has none."], "caution": "The crystal's structure or ground state is in some doubt; see the notes after the results.", "structure": {"cell": {"a": 9.751, "b": 2.924, "c": 8.323, "beta": 124.22}, "sites": [["Mn", "2a", 0, 0, 0], ["N", "4i", 0.4348, 0, 0.4749], ["F", "4i", 0.0894, 0, 0.8691], ["F", "4i", 0.3666, 0, 0.8513]], "relaxed_in": "r²SCAN+U+rVV10 (U = 1.7 eV on Mn)", "starting_structure": "a calculated one from the Alexandria database"}, "values": {"infrared_active_lines": 9, "strongest_line_cm-1": 370, "its_intensity_km_per_mol": 879, "total_intensity_km_per_mol": 1601, "highest_polar_longitudinal_frequency_cm-1": 834, "lines": [{"frequency_cm-1": 52, "symmetry": "Bu (⊥ b)", "relative_intensity": 0, "raman_active": false, "kinetic_energy": "N 82%", "motion": "shifts N₂ groups"}, {"frequency_cm-1": 71, "symmetry": "Au (∥ b)", "relative_intensity": 0, "raman_active": false, "kinetic_energy": "N 82%", "motion": "shifts N₂ groups"}, {"frequency_cm-1": 74, "symmetry": "Ag", "relative_intensity": null, "raman_active": true, "kinetic_energy": "F 87%"}, {"frequency_cm-1": 93, "symmetry": "Ag", "relative_intensity": null, "raman_active": true, "kinetic_energy": "N 87%", "motion": "turns N₂ groups"}, {"frequency_cm-1": 108, "symmetry": "Bu (⊥ b)", "relative_intensity": 0, "raman_active": false, "kinetic_energy": "N 82%", "motion": "shifts N₂ groups"}, {"frequency_cm-1": 139, "symmetry": "Bg", "relative_intensity": null, "raman_active": true, "kinetic_energy": "N 100%", "motion": "turns N₂ groups"}, {"frequency_cm-1": 202, "symmetry": "Bg", "relative_intensity": null, "raman_active": true, "kinetic_energy": "F 100%"}, {"frequency_cm-1": 233, "symmetry": "Bu (⊥ b)", "relative_intensity": 2, "raman_active": false, "kinetic_energy": "F 86%"}, {"frequency_cm-1": 242, "symmetry": "Au (∥ b)", "relative_intensity": 22, "raman_active": false, "kinetic_energy": "F 70%, Mn 30%"}, {"frequency_cm-1": 306, "symmetry": "Ag", "relative_intensity": null, "raman_active": true, "kinetic_energy": "F 100%"}, {"frequency_cm-1": 352, "symmetry": "Bu (⊥ b)", "relative_intensity": 0, "raman_active": false, "kinetic_energy": "F 85%, Mn 15%"}, {"frequency_cm-1": 370, "symmetry": "Au (∥ b)", "relative_intensity": 100, "raman_active": false, "kinetic_energy": "F 73%, Mn 27%", "motion": "stretches Mn–F"}, {"frequency_cm-1": 422, "symmetry": "Bg", "relative_intensity": null, "raman_active": true, "kinetic_energy": "F 100%", "motion": "stretches Mn–F"}, {"frequency_cm-1": 524, "symmetry": "Ag", "relative_intensity": null, "raman_active": true, "kinetic_energy": "F 100%", "motion": "stretches Mn–F"}, {"frequency_cm-1": 580, "symmetry": "Bu (⊥ b)", "relative_intensity": 11, "raman_active": false, "kinetic_energy": "F 57%, Mn 43%", "motion": "stretches Mn–F"}, {"frequency_cm-1": 654, "symmetry": "Ag", "relative_intensity": null, "raman_active": true, "kinetic_energy": "F 100%", "motion": "stretches Mn–F"}, {"frequency_cm-1": 777, "symmetry": "Bu (⊥ b)", "relative_intensity": 47, "raman_active": false, "kinetic_energy": "F 57%, Mn 43%", "motion": "stretches Mn–F"}, {"frequency_cm-1": 2420, "symmetry": "Ag", "relative_intensity": null, "raman_active": true, "kinetic_energy": "N 100%", "motion": "stretches N–N"}]}, "ground_state": {"method": "r²SCAN+U+rVV10", "program": "dft", "energy_above_hull_meV_per_atom": 75, "magnetic_order": "ferromagnetic", "kind_of_order_is_decided_in_this_method": false}, "notes_on_the_results": {"notes": ["The Born charges, as means over directions and each element's atoms, are 3.56 for Mn, −0.01 for N and −0.89 for F. A line's dipole needn't follow from the mean Born charges, since their principal values run from 1.82 to 5.52 for Mn and from −2.22 to −0.21 for F.", "The remaining notes are on the crystal's structure and ground state.", "The crystal's relaxation began in space group P-1 with 7 atoms in the primitive cell, and ended within 0.03 Å of the higher symmetry of space group C2/m.", "The magnetic order is undecided, since the lowest states are too close to rank with confidence."]}, "run_times": {"this_property": ["r²SCAN+U+rVV10 finite-difference Γ-point phonons with their ground state (7 atoms, 162 k-points, spin-polarised): 78 s on 16 vCPUs (AMD EPYC).", "r²SCAN+U+rVV10 single point with Berry-phase polarisation, 22 runs (7 atoms, 240 k-points, spin-polarised): 5 to 15 s each on 16 vCPUs (AMD EPYC), summing to 3.7 min.", "HSE06 single point (7 atoms, 48 k-points, spin-polarised): 14 s on 16 vCPUs (AMD EPYC).", "HSE06 DFPT permittivity and Born charges with their ground state (7 atoms, 48 k-points, further k-points of its own for the field's response, spin-polarised): 2.3 min on 16 vCPUs (AMD EPYC).", "Together these used 2.0 vCPU-hours."]}}